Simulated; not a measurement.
{"formula": "CuB2S4O16", "space_group": "P-1", "property": "vacancy", "of": {"defect": "S vacancy", "site": ["S", "2i", 0.092, 0.42, 0.7502], "charge": 0}, "method": {"name": "r²SCAN supercell, relaxed in a fixed cell", "program": "dft", "known_error": "In 25 pure metals the vacancy's energy was 0.3 eV from the measured one on average and up to 1.1 eV off, and five vacancies other than O's in compounds with a gap were 0.2 to 1.1 eV too low; no alloy or metallic compound was checked, and of magnetic compounds only two oxides, whose O vacancies were 0.3 and 0.9 eV too high."}, "notes": ["It is in a ferromagnetic supercell of 115 atoms that repeats every 11.0 Å.", "In the compound the chemical potential of S is at most its element's, and wherever it is lower, the vacancy costs less by as much.", "Only the neutral defect was calculated, though in a crystal with a gap a charged one may cost less.", "An element's sites are numbered in the order in which the structure lists them.", "The remaining notes are on the crystal's structure and ground state.", "r²SCAN can choose the wrong magnetic order, or give one to a crystal that really has none."], "caution": "Some of these results are doubtful; see the notes after them.", "structure": {"cell": {"a": 5.305, "b": 7.218, "c": 7.93, "alpha": 73.13, "beta": 70.89, "gamma": 85.53}, "sites": [["Cu", "1a", 0, 0, 0], ["B", "2i", 0.0976, 0.2751, 0.4642], ["S", "2i", 0.092, 0.42, 0.7502], ["S", "2i", 0.2818, 0.9918, 0.2947], ["O", "2i", 0.091, 0.072, 0.1966], ["O", "2i", 0.0826, 0.7351, 0.1049], ["O", "2i", 0.1062, 0.4221, 0.2917], ["O", "2i", 0.1802, 0.7944, 0.4338], ["O", "2i", 0.2139, 0.3558, 0.5725], ["O", "2i", 0.2817, 0.1201, 0.4176], ["O", "2i", 0.3003, 0.4877, 0.7926], ["O", "2i", 0.4516, 0.0328, 0.8121]], "relaxed_in": "r²SCAN", "starting_structure": "a measured one from the Crystallography Open Database"}, "values": {"formation_energy_with_its_atom_put_in_its_element_eV": 7.28, "the_same_with_no_atom_moved_eV": 13.32, "element_as": "orthorhombic S₈ (space group Fddd)", "change_of_net_moment_muB": -2.0}, "ground_state": {"method": "r²SCAN", "program": "dft", "energy_above_hull_meV_per_atom": 0, "magnetic_order": "ferromagnetic", "kind_of_order_is_decided_in_this_method": false}, "notes_on_the_results": {"notes": ["Those differ slightly, which adds to the error of any difference between the runs, and can by itself fail a check.", "Of the sites that DFT relaxed, the cheapest is S1.", "Relaxing moves the nearest atoms: 4 O by between 0.12 Å inwards and 0.10 Å outwards. That counts only the distance from the site, and the whole move is up to 1.27 Å. The distances that shorten by 0.4 Å or more, to under 3.6 Å, are 1 O–O from 2.46 to 1.20 Å, 1 O–O from 2.45 to 1.46 Å, 1 Cu–O from 3.66 to 2.77 Å, 1 B–O from 3.02 to 2.37 Å, 1 B–O from 3.23 to 2.38 Å, 1 B–B from 3.48 to 3.05 Å and 6 more, which may include new bonds.", "The crystal's gap in r²SCAN is 1.71 eV, and the vacancy leaves 4.0 electrons in it, about 0.3 eV above the valence band, and 1.0 empty states in it, about 1.3 eV above the valence band.", "A learned potential (PET-OMat) gave DFT its first guess, and found no other low minimum by pushing the atoms around this vacancy. Ten further starting structures for DFT, on one of the sites, had a new bond or two between the vacancy's anions, or one anion moved into the empty site. Those gave no clearly lower form. Also relaxed: S1 from a starting structure with bonded anions, 1.05 eV higher (its largest move is O's 2.03 Å, its shortest new contact is O–O at 1.28 Å and its highest filled level lies about 1.0 eV above the valence band); S1 from a starting structure with bonded anions, 1.15 eV higher (its largest move is O's 1.39 Å, its shortest new contact is O–O at 1.29 Å and its highest filled level lies about 0.6 eV above the valence band); S1 from a starting structure with an anion in the empty site, 1.47 eV higher (its largest move is O's 1.22 Å, its shortest new contact is O–O at 1.20 Å and its highest filled level lies about 0.4 eV above the valence band); S1 from a starting structure with an anion in the empty site, 1.51 eV higher; S1 from a starting structure with an anion in the empty site, 2.43 eV higher; S1 from a starting structure with an anion in the empty site, 2.50 eV higher; S1 from a starting structure with bonded anions, 2.64 eV higher; S1 from a starting structure with bonded anions, 2.89 eV higher; S1 from a starting structure with bonded anions, 3.25 eV higher; S1 from a starting structure with bonded anions, 3.83 eV higher; S1 from the undistorted crystal, 5.18 eV higher. A further site was relaxed only with that potential, which puts S2 higher, though it can misrank them.", "The remaining notes are on the crystal's structure and ground state.", "The magnetic order is undecided, since the lowest states are too close to rank with confidence.", "Without a U, the gap in r²SCAN of a compound with moments on an open d shell can be several times too narrow."]}, "run_times": {"this_property": ["The learned potential PET-OMat, relaxations of a supercell with a vacancy (114 atoms, 2 defect positions): 7.6 min on 16 vCPUs (AMD EPYC).", "r²SCAN relaxation in a fixed cell (114 atoms, 8 k-points, spin-polarised, 10 steps): 32 min on 16 vCPUs (AMD EPYC).", "r²SCAN single point, 5 runs (spin-polarised): from 9 s (23 atoms, 40 k-points) to 3.6 min (114 atoms, 8 k-points) on 16 vCPUs (AMD EPYC), summing to 8.3 min.", "r²SCAN single point (114 atoms, 8 k-points, spin-polarised): 26 min on 32 vCPUs (Intel Xeon).", "r²SCAN relaxation in a fixed cell, 12 runs (8 k-points, spin-polarised): from 2.3 min (115 atoms, 7 steps) to 12 min (114 atoms, 18 steps) on 16 vCPUs, summing to 54 min.", "Together these used 41 vCPU-hours.", "Its runs, timed or not, include those on the perfect crystal, but not any shared ones behind its element's energy."]}}